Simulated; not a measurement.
{"formula": "Rh2GeAs", "space_group": "Pmc2_1", "property": "electric field gradients and quadrupole couplings", "method": {"name": "r²SCAN", "program": "dft", "known_error": "In our tests on 74 crystals, 83 quadrupole couplings of various elements lay typically 10% from the measured ones, and within 25% four times in five, though small ones can be far off."}, "notes": ["The gradients are for atoms at rest. Vzz is the tensor's principal value of largest size. A coupling is the size of eQVzz/h, for the isotope's tabulated quadrupole moment Q (Stone, IAEA, INDC(NDS)-0833, 2021). A site's number counts its element's sites in the structure's order."], "caution": "Some of these results are doubtful; see the notes after them.", "structure": {"cell": {"a": 3.578, "b": 6.174, "c": 5.553}, "sites": [["Rh", "2a", 0, 0.0481, 0.0008], ["Rh", "2b", 0.5, 0.4507, 0], ["Ge", "2a", 0, 0.3349, 0.3045], ["As", "2b", 0.5, 0.1715, 0.6893]], "relaxed_in": "r²SCAN", "starting_structure": "a calculated one from the Open Quantum Materials Database"}, "values": {"sites": {"Rh1": {"Vzz_1e21_V_per_m2": -4.78, "asymmetry": 0.99}, "Rh2": {"Vzz_1e21_V_per_m2": -2.13, "asymmetry": 0.29}, "Ge": {"Vzz_1e21_V_per_m2": -8.28, "asymmetry": 0.96, "isotope": "73Ge", "quadrupole_coupling_size_MHz": 39.3, "highest_NQR_line_MHz": 6.02}, "As": {"Vzz_1e21_V_per_m2": -8.33, "asymmetry": 0.9, "Vzz_axis": "towards a neighbouring Rh", "isotope": "75As", "quadrupole_coupling_size_MHz": 62.6, "highest_NQR_line_MHz": 35.3}}}, "ground_state": {"method": "r²SCAN", "program": "dft", "energy_above_hull_meV_per_atom": 0, "magnetic_order": "none"}, "notes_on_the_results": {"notes": ["By Löwdin's projections, As's p orbital along the axis of Vzz holds 1.19 electrons, and the two across it 1.10 each on average. These counts move charge from anions to cations, so they compare only between sites with like neighbours, and to about 0.03 electron. In our tests an imbalance of under 0.2 electron followed the gradient poorly.", "At Rh1, Rh2 and Ge, a coarser mesh of k-points may change the gradient by up to a quarter, or by 0.04 × 10²¹ V/m² where it is small.", "Where the asymmetry is near 1, Vzz's sign and axis say little."]}, "run_times": {"this_property": ["r²SCAN single point with electric field gradients, 2 runs (8 atoms): 26 s (1,512 k-points) and 29 s (3,300 k-points) on 16 vCPUs (AMD EPYC).", "r²SCAN single point (8 atoms, 672 k-points): 60 s on 4 vCPUs (AMD EPYC).", "Together these used 19 vCPU-minutes."]}}